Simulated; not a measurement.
{"formula": "InAs", "space_group": "F-43m", "property": "a dopant's or impurity's charge states, levels and formation energy", "of": {"defect": "Nb on In's site"}, "series": ["Guests on In's site in InAs (F-43m)", "Nb on In's site in different crystals"], "results": {"r²SCAN+rVV10": {"method": {"name": "r²SCAN+rVV10 supercell at one k-point, searched from several starting structures in PBEsol, corrected for its size, and set against HSE06's band edges, with the energies of the states that are stable or nearly so from a larger supercell of 128 atoms at four k-points", "program": "VASP 6.6.1 for the supercells and the alignment of the band edges, and our DFT code for the host's permittivities, gap in HSE06 and competing phases, with our own scripts for the search, the relaxations and the size correction", "known_error": "As it's run here, against 33 measured levels of 4d and 5d metals on a site (21 in Si or Ge), this method was 0.18 eV off on average, or 14% of the gap (35% at worst), and mostly too high, where guessing mid-gap is 26% off. Any that it didn't find in the gap (5) count as at its edge. That passed our mark. For impurities of all sorts it missed our pass mark in Ge, since it lacked over a fifth of the levels and it often mistook the change from one guest to another: 29 levels were 24% of the gap off on average, and mostly too high. The tests of the method as it's run here weren't blind: the calculation, and our rules for which values count, were refined after results on those cases had been seen, though nothing was fitted to them. Formation energies were checked only for 8 interstitial 3d metals in Si, and were 0.43 eV (16%) from measured ones on average, and mostly too low.", "formation_energies": "They are VASP's, all shifted by under 0.01 eV, which is our DFT code's difference from it on single points at a charge of +1, each with its own elements. That is because VASP's PAW files here are lighter."}, "values": {"host_band_gap_in_HSE06_eV": 0.43, "stable_charges": [2, 1, 0], "transition_levels": [{"charges": "+2/+1", "above_valence_band_eV": 0.15, "below_conduction_band_eV": 0.27}, {"charges": "+1/0", "above_valence_band_eV": 0.4, "below_conduction_band_eV": 0.02}], "formation_energy_with_fermi_level_at_valence_band_top_eV": {"+2": 1.73, "+1": 1.88, "0": 2.29}, "formation_energy_with_fermi_level_in_mid_gap_eV": 2.1, "growth_for_these_energies": {"favours_the_defect": "most", "chemical_potentials_from_elements_at_0_K_eV": {"Nb": -1.37, "In": -0.45}, "in_equilibrium_with": ["solid NbAs from the Materials Project"]}, "unpaired_electrons": {"+2": 0, "+1": 1, "0": 2}, "capture_of_a_carrier": {"check_of_the_relaxation_energy": {"method": "r²SCAN+rVV10 in VASP, on its own structures, corrected for each cell's size", "in_the_first_supercell_at_one_k_point_eV": 0.11, "in_128_atoms_with_four_k_points_eV": 0.1}, "charge_before": 2, "captures": "electron", "zero_phonon_line_eV": 0.27, "relaxation_energy_eV": 0.11, "mean_phonon_energy_meV": 22, "huang_rhys_factor": 5.0, "classical_barrier_to_nonradiative_capture_eV": 0.06, "emission_peak_if_radiative_eV": null, "emission_width_at_300_K_eV": null}}, "bader_charges": {"method": "Bader's partition of r²SCAN+rVV10's density in our DFT code, on VASP's structures and spins, in units of e. They are usually much smaller than formal charges.", "by_the_cell's_charge": {"+2": {"guest": 1.47, "atom_that_it_replaces": 0.84, "nearest_neighbours": [{"element": "As", "count": 4, "mean_charge": -0.9, "in_the_perfect_crystal": -0.84}]}, "+1": {"guest": 1.38, "atom_that_it_replaces": 0.84, "nearest_neighbours": [{"element": "As", "count": 4, "mean_charge": -0.92, "in_the_perfect_crystal": -0.84}]}, "0": {"guest": 1.24, "atom_that_it_replaces": 0.84, "nearest_neighbours": [{"element": "As", "count": 4, "mean_charge": -0.93, "in_the_perfect_crystal": -0.84}]}}}, "second_code": {"method": "Our DFT code repeated the stable states in r²SCAN+rVV10 as single points on VASP's structures and spins, with its own PAW files and its own energies of the elements. It then searched each for a lower electronic state, with the spin free and the atoms held. The structures, the band edges, any change in a larger supercell and any hydrogen-like estimate are taken from the first calculation, so those aren't checked.", "levels_above_valence_band": {"(+2/+1)": {"VASP_eV": 0.15, "dft_eV": 0.15, "difference_as_percent_of_the_gap": -0.7}, "(+1/0)": {"VASP_eV": 0.4, "dft_eV": 0.41, "difference_as_percent_of_the_gap": 0.5}}, "formation_energy_from_the_elements_in_mid_gap": {"VASP_eV": 1.18, "dft_eV": 1.18, "difference_as_percent": 0.1}, "search_by_charge": {"+2": "It found no state more than 0.05 eV lower.", "+1": "It found no state more than 0.05 eV lower.", "0": "It found no state more than 0.05 eV lower."}}}, "HSE06": {"method": {"name": "HSE06 supercell at one k-point, with the atoms relaxed from where r²SCAN+rVV10 left them after a search in PBEsol, and corrected for its size, with r²SCAN+rVV10's changes of energy in a larger supercell of 128 atoms at four k-points", "program": "Our DFT code, after the semilocal runs in VASP 6.6.1, with our own scripts for the search, the relaxations and the size correction", "known_error": "As it's run here, against 33 measured levels of 4d and 5d metals on a site (21 in Si or Ge), this method was 0.12 eV off on average, or 10% of the gap (32% at worst), and mostly too high, where guessing mid-gap is 26% off. Any that it didn't find in the gap (6) count as at its edge. That passed our mark. For impurities of all sorts it missed our pass mark in Ge, since it lacked over a fifth of the levels and it often mistook the change from one guest to another: 30 levels were 24% of the gap off on average, and mostly too high. The tests of the method as it's run here weren't blind: the calculation, and our rules for which values count, were refined after results on those cases had been seen, though nothing was fitted to them."}, "values": {"host_band_gap_eV": 0.43, "stable_charges": [2, 1, 0], "transition_levels": [{"charges": "+2/+1", "above_valence_band_eV": 0.03, "below_conduction_band_eV": 0.4}, {"charges": "+1/0", "above_valence_band_eV": 0.35, "below_conduction_band_eV": 0.08}]}}, "DD-RSH-CAM": {"method": {"name": "DD-RSH-CAM supercell at one k-point, with the atoms relaxed from where r²SCAN+rVV10 left them after a search in PBEsol, and corrected for its size, with r²SCAN+rVV10's changes of energy in a larger supercell of 128 atoms at four k-points", "program": "Our DFT code, after the semilocal runs in VASP 6.6.1, with our own scripts for the search, the relaxations and the size correction", "known_error": "As it's run here, against 31 measured levels of 4d and 5d metals on a site (21 in Si or Ge), this method was 0.17 eV off on average, or 13% of the gap (32% at worst), and mostly too high, where guessing mid-gap is 25% off. Any that it didn't find in the gap (6) count as at its edge. That passed our mark. It gave no value for 2 more. For impurities of all sorts it missed our pass mark in Ge, since it lacked over a fifth of the levels and it often mistook the change from one guest to another: 30 levels were 23% of the gap off on average, and mostly too high. The tests of the method as it's run here weren't blind: the calculation, and our rules for which values count, were refined after results on those cases had been seen, though nothing was fitted to them."}, "values": {"host_band_gap_eV": 0.53, "stable_charges": [2, 1, 0], "transition_levels": [{"charges": "+2/+1", "above_valence_band_eV": 0.04, "below_conduction_band_eV": 0.5}, {"charges": "+1/0", "above_valence_band_eV": 0.33, "below_conduction_band_eV": 0.21}]}}}, "formation_energy_from_the_elements_in_mid_gap": {"about": "The guest comes from its element at 0 K, and any atom that it replaces returns to its own, so no compound limits their chemical potentials. The Fermi level is in the middle of HSE06's gap, and each method has its own lowest charge there. The elements have r²SCAN's structures and magnetic orders in each method, but for weak moments and moves worth under 0.05 eV, and any change that r²SCAN found in a larger supercell is added in each. Unless it's noted otherwise, the r²SCAN and rev-vdW-DF2 values are VASP's, shifted by our DFT code's difference from it on single points in r²SCAN. The HSE06 value comes from the same code and supercells as its levels, with no dispersion forces. The rev-vdW-DF2 value comes from single points in VASP on r²SCAN's structures and spins, at each charge within 0.5 eV of the lowest in r²SCAN. HSE06's and rev-vdW-DF2's formation energies haven't been checked against measurements. The charge in mid-gap is +1 in r²SCAN+rVV10, +1 in HSE06, +2 in rev-vdW-DF2. HSE06's value rests on elemental Nb, and a hybrid is poorly suited to a metal with partly filled d bands.", "r²SCAN+rVV10": {"program": "VASP, shifted towards our DFT code", "charge": 1, "energy_eV": 1.18}, "HSE06": {"program": "our DFT code", "charge": 1, "energy_eV": 1.14, "by_charge_with_fermi_level_at_valence_band_top_eV": {"+2": 0.9, "+1": 0.93, "0": 1.28}}, "rev-vdW-DF2": {"program": "VASP, shifted towards our DFT code", "charge": 2, "energy_eV": 1.06}, "agreement": {"on_the_sign": "they agree", "spread_eV": 0.12, "spread_as_percent_of_the_mean_size": 11}}, "explaining_quantities": {"about": "These are for the first supercell, and the charges that came out stable, except those whose energy is only an estimate. Each functional relaxes from the last one's structure, and stops once it's predicted to gain under 8 meV more (16 in r²SCAN, after its first step), so distances may be a few hundredths of an Å off its own minimum, or still the last one's. One k-point can split bonds that should be equal, by as much as 6% for a soft centre in a narrow gap, and so a splitting of that size doesn't show a real distortion. A guest's move off its site may be false too. Orbitals are Kohn–Sham ones at the supercell's one k-point, which misses the band edges, and count from that functional's own valence-band top with no correction for the cell's charge, so they aren't transition levels. The nearest atoms needn't all be bonded.", "host_band_edges_on_r²SCAN+rVV10's_structure_with_the_mean_potentials_aligned": {"r²SCAN+rVV10": {"valence_band_top_eV": 0.0, "conduction_band_bottom_eV": 0.13}, "HSE06": {"valence_band_top_eV": -0.16, "conduction_band_bottom_eV": 0.26}}, "host_static_permittivity_in_HSE06_principal_values": [14.7, 14.7, 14.7], "r²SCAN+rVV10": {"moments_and_shares": "within VASP's atomic spheres", "nearest_atoms_of_the_replaced_atom_Å": {"As": [2.63, 2.63, 2.64, 2.64]}, "by_charge": {"+2": {"nearest_atoms_Å": {"As": [2.49, 2.5, 2.52, 2.52]}, "guest_off_its_site_Å": 0.08, "largest_move_of_a_host_atom_Å": 0.2, "the_cell's_moment_μB": 0, "highest_filled_orbital": {"eV": -0.25, "percent_on_the_guest": 3}, "lowest_empty_orbital": {"eV": 0.45, "percent_on_the_guest": 64}}, "+1": {"nearest_atoms_Å": {"As": [2.53, 2.54, 2.55, 2.55]}, "guest_off_its_site_Å": 0.07, "largest_move_of_a_host_atom_Å": 0.15, "the_cell's_moment_μB": 1, "moment_on_the_guest_μB": 0.73, "highest_filled_orbital": {"eV": 0.08, "percent_on_the_guest": 62}, "lowest_empty_orbital": {"eV": 0.47, "percent_on_the_guest": 66}}, "0": {"nearest_atoms_Å": {"As": [2.56, 2.56, 2.57, 2.57]}, "guest_off_its_site_Å": 0.07, "largest_move_of_a_host_atom_Å": 0.1, "the_cell's_moment_μB": 2, "moment_on_the_guest_μB": 1.31, "highest_filled_orbital": {"eV": 0.27, "percent_on_the_guest": 65}, "lowest_empty_orbital": {"eV": 1.29, "percent_on_the_guest": 30}}}}, "HSE06": {"moments_and_shares": "Hirshfeld's and Voronoi's, in our DFT code", "nearest_atoms_of_the_replaced_atom_Å": {"As": [2.63, 2.63, 2.64, 2.64]}, "by_charge": {"+2": {"nearest_atoms_Å": {"As": [2.48, 2.49, 2.51, 2.51]}, "guest_off_its_site_Å": 0.08, "largest_move_of_a_host_atom_Å": 0.22, "the_cell's_moment_μB": 0, "highest_filled_orbital": {"eV": -0.32, "percent_on_the_guest": 2}, "lowest_empty_orbital": {"eV": 0.81, "percent_on_the_guest": 50}}, "+1": {"no_atom_moved_in_this_functional": true, "nearest_atoms_Å": {"As": [2.53, 2.54, 2.55, 2.55]}, "guest_off_its_site_Å": 0.07, "largest_move_of_a_host_atom_Å": 0.15, "the_cell's_moment_μB": 1, "moment_on_the_guest_μB": 0.85, "highest_filled_orbital": {"eV": -0.16, "percent_on_the_guest": 40}, "lowest_empty_orbital": {"eV": 0.91, "percent_on_the_guest": 53}}, "0": {"no_atom_moved_in_this_functional": true, "nearest_atoms_Å": {"As": [2.56, 2.56, 2.57, 2.57]}, "guest_off_its_site_Å": 0.07, "largest_move_of_a_host_atom_Å": 0.1, "the_cell's_moment_μB": 2, "moment_on_the_guest_μB": 1.57, "highest_filled_orbital": {"eV": 0.07, "percent_on_the_guest": 48}, "lowest_empty_orbital": {"eV": 1.69, "percent_on_the_guest": 24}}}}, "DD-RSH-CAM": {"moments_and_shares": "Hirshfeld's and Voronoi's, in our DFT code", "nearest_atoms_of_the_replaced_atom_Å": {"As": [2.63, 2.63, 2.64, 2.64]}, "by_charge": {"+2": {"nearest_atoms_Å": {"As": [2.47, 2.48, 2.5, 2.5]}, "guest_off_its_site_Å": 0.08, "largest_move_of_a_host_atom_Å": 0.22, "the_cell's_moment_μB": 0, "highest_filled_orbital": {"eV": -0.3, "percent_on_the_guest": 2}, "lowest_empty_orbital": {"eV": 0.88, "percent_on_the_guest": 48}}, "+1": {"nearest_atoms_Å": {"As": [2.53, 2.53, 2.54, 2.54]}, "guest_off_its_site_Å": 0.08, "largest_move_of_a_host_atom_Å": 0.16, "the_cell's_moment_μB": 1, "moment_on_the_guest_μB": 0.87, "highest_filled_orbital": {"eV": -0.21, "percent_on_the_guest": 30}, "lowest_empty_orbital": {"eV": 0.94, "percent_on_the_guest": 51}}, "0": {"no_atom_moved_in_this_functional": true, "nearest_atoms_Å": {"As": [2.56, 2.56, 2.57, 2.57]}, "guest_off_its_site_Å": 0.07, "largest_move_of_a_host_atom_Å": 0.1, "the_cell's_moment_μB": 2, "moment_on_the_guest_μB": 1.59, "highest_filled_orbital": {"eV": -0.02, "percent_on_the_guest": 44}, "lowest_empty_orbital": {"eV": 1.75, "percent_on_the_guest": 26}}}}}, "structure": {"host": {"relaxed_in": "r²SCAN+rVV10", "relaxed_by": "our DFT code", "cell": {"a": 6.082}, "sites": [["In", "4a", 0, 0, 0], ["As", "4c", 0.25, 0.25, 0.25]], "starting_structure": "a measured one from the Crystallography Open Database"}, "defect_in_r²SCAN+rVV10": {"supercell_vectors_Å": [[9.123, 0.0, -9.123], [0.0, 9.123, -9.123], [9.123, 9.123, 0.0]], "the_16_nearest_atoms_from_the_guest_by_charge_Å": {"+2": [["As", 1.41, 1.5, 1.4], ["As", -1.41, 1.52, -1.4], ["As", -1.48, -1.4, 1.49], ["As", 1.5, -1.4, -1.47], ["In", -0.02, -2.99, -3.06], ["In", -3.06, -2.99, -0.03], ["In", 0.05, -2.99, 3.08], ["In", 3.08, -2.99, 0.05], ["In", -3.05, 0.06, -3.05], ["In", -3.06, 0.13, 3.07], ["In", 3.07, 0.05, 3.07], ["In", 3.08, 0.13, -3.06], ["In", 0.06, 3.14, -3.05], ["In", -3.05, 3.14, 0.06], ["In", -0.04, 3.14, 3.07], ["In", 3.07, 3.14, -0.05]], "+1": [["As", 1.45, 1.5, 1.43], ["As", -1.44, 1.52, -1.43], ["As", -1.51, -1.42, 1.49], ["As", 1.53, -1.41, -1.46], ["In", 0.0, -2.97, -3.04], ["In", 0.03, -2.97, 3.06], ["In", -3.06, -2.99, -0.02], ["In", 3.08, -2.98, 0.04], ["In", -3.04, 0.07, -3.05], ["In", -3.04, 0.1, 3.06], ["In", 3.05, 0.07, 3.05], ["In", 3.07, 0.11, -3.04], ["In", -3.02, 3.11, 0.04], ["In", 3.04, 3.11, -0.02], ["In", 0.04, 3.12, -3.04], ["In", -0.01, 3.12, 3.06]], "0": [["As", -1.49, -1.44, 1.5], ["As", 1.5, -1.44, -1.49], ["As", -1.46, 1.53, -1.46], ["As", 1.47, 1.53, 1.46], ["In", -3.04, -2.98, 0.0], ["In", 0.01, -2.98, -3.05], ["In", 3.06, -2.97, 0.01], ["In", 0.01, -2.98, 3.06], ["In", -3.03, 0.08, -3.03], ["In", 3.05, 0.07, -3.03], ["In", -3.04, 0.07, 3.04], ["In", 3.05, 0.08, 3.04], ["In", 0.01, 3.1, -3.03], ["In", -3.03, 3.1, 0.01], ["In", 0.0, 3.1, 3.03], ["In", 3.03, 3.1, 0.0]]}}}, "notes": {"on all the methods": ["Charges from +2 to −4 were calculated, in a supercell of 54 atoms whose images lie 12.9 Å apart. There, at one mean-value k-point, away from Γ, VASP relaxed 38 defect structures with PBEsol, and then, with r²SCAN+rVV10, the best at each charge that the defect held. A relaxation stops, often at its first step in the second functional, once it is predicted to gain under 4 meV more in the first or 8 meV in the second (16 after its first step), and that gain is counted. One that runs out of steps may have up to 50 meV left. The size correction (after Kumagai and Oba) uses a static permittivity of 14.7, from our DFT code's perturbation theory with HSE06. Of the structures in PBEsol, 12 began from random distortions, at charges of +2, +1 and 0. Where PBEsol left other forms near the best there, the lowest few were relaxed in r²SCAN+rVV10 too. That stage found no clearly lower state that is counted.", "Only the nearest neighbours are listed, so longer bonds may be left out.", "Every value leaves out spin–orbit coupling, which in r²SCAN+rVV10 narrows the host's gap by 0.11 eV (80%).", "The host was relaxed with its symmetry kept. On a coarser k-mesh that both codes took, VASP's gap with the supercell's PAW files differs from our DFT code's in HSE06 by −0.006 eV (−1.5%), and in DD-RSH-CAM by −0.042 eV (−7.8%). The conduction-band bottom is set by our DFT code's gap, so depths below it from VASP's cells would change by as much against VASP's own.", "DD-RSH-CAM's share of exact exchange comes from the electronic permittivity in HSE06, since r²SCAN nearly closes the gap, and wasn't made self-consistent. Fitted to the screening in the random-phase approximation on r²SCAN's bands, its inverse range is 1.17 Å⁻¹.", "Spin–orbit coupling closes the host's gap in r²SCAN, or nearly does, and may invert its bands, so that gap's change may understate how far the edges move.", "The search can still miss a lower structure. In 91 settled defects of a random sample, twelve further random starting structures at each charge that they held lowered the least energy at some Fermi level by over 0.1 eV in 11, in r²SCAN's first supercell. The median of those falls was 0.4 eV (17% of the gap), and the largest 1.9 eV. Counting unstable charges too, 27 of 424 states fell by over 0.1 eV. This record's values include no such further random structures.", "To scale any error here, 0.1 eV is 23% of this crystal's gap in HSE06. The tests and other runs of ours that the methods' notes cite mostly used earlier builds of the programs."], "on r²SCAN+rVV10": ["Aligned by the mean electrostatic potential, HSE06's valence-band top lies 0.16 eV below r²SCAN+rVV10's, and its conduction-band bottom 0.14 eV above r²SCAN+rVV10's, whose gap is 0.13 eV with the supercell's settings. Unless it is said below, a deep level stays put while those edges move, so its depth changes by that edge's shift.", "With r²SCAN+rVV10, VASP also relaxed the states that are stable or nearly so in a larger supercell, of 128 atoms whose images lie 17.2 Å apart, and corrected them likewise. That changed their energies by 0.00 eV at +2, +0.03 eV at +1, +0.05 eV at +1 with the electron trapped and +0.04 eV at 0. In that cell they and the perfect crystal were last relaxed with four k-points in place of one, which by itself changed their energies by up to 0.03 eV, except that a state with a trapped or a widely spread carrier kept one, and takes that change from a state without it. The results include those changes, while the structures and the relaxation that follows a capture are the first cell's. Any other charge takes the change of the nearest one that was repeated without a trapped carrier. Counting from the valence-band top, the first cell alone gave (+2/+1) at 0.12 eV; (+1/0) at 0.40 eV.", "At a charge of +2, it has 4 As at 2.49 to 2.52 Å, where In had 4 As at 2.63 Å. At a charge of +1, with one unpaired electron and 79% of the atoms' spin on one Nb, it has 4 As at 2.54 Å, where In had 4 As at 2.63 Å. At a charge of 0, with two unpaired electrons and 80% of the atoms' spin on one Nb, it has 4 As at 2.57 Å, where In had 4 As at 2.63 Å.", "At a charge of +2 the defect can capture an electron from the conduction-band bottom, which frees 0.27 eV. The atoms then move, by 1.5 amu^½ Å in mass-weighted distance, and give 0.11 eV to phonons, so the emission peaks at 0.16 eV. By the forces that set off that motion, the phonons' mean energy is 22 meV, and so the Huang–Rhys factor is 5.0. That makes the band 0.12 eV wide at half its height in the cold, and 0.18 eV at 300 K. The two states' parabolas cross 0.06 eV up, which is the classical barrier to capture without light. Any error in HSE06's gap passes into these energies. Stiff modes rule the phonons' mean energy, so the Huang–Rhys factor is a lower bound. This isn't the light of a transition within Nb's own d or f shells, which wasn't calculated. By these energies so much of what the capture frees goes to phonons that it would hardly give light, so its peak and width are only for information. In our tests of an earlier version of this method in GaN, emission peaks were 0.15 to 0.9 eV too low, or 4 to 26% of its gap.", "Where Nb has a partly filled d or f shell, its levels are less sure, since r²SCAN misplaces such a shell. That near the valence-band top, and at so high a charge, (+2/+1) may not lie in the gap at all, given the error of the correction for the cell's size.", "With the Fermi level at the valence-band top, the formation energy is 3.88 eV at a charge of −1, 5.82 eV at −2, 7.90 eV at −3 and 10.30 eV at −4. By these runs those charges are never stable, and in a larger cell the defect may not keep them.", "The level (+2/+1) lies inside r²SCAN's own valence band, and would leave the gap if it moved with that edge to HSE06's.", "The chemical potentials rest on energies at 0 K in r²SCAN+rVV10, by our DFT code, of the elements, the host and any competing phases, each relaxed within its symmetry and searched for lower magnetic states in small cells. Those phases were picked from lists of known and predicted crystals by earlier calculations and learned potentials' estimates, so one may have been missed. Unmeasured cells that seem to be only the host with a little of the guest weren't counted.", "The formation energy depends only on the difference between the two chemical potentials, and other pairs may give the same."], "on HSE06": ["Our DFT code then relaxed the perfect cell and eight of the defect's structures in HSE06, on the same lattice but without dispersion forces. The perfect cell's atoms hardly moved. The valence-band top is the perfect cell's highest level, moved by HSE06's step from its k-point to the true top, and the gap of 0.4 eV is HSE06's by our DFT code.", "At each structure's end our DFT code searched for a lower electronic state, with the net spin free. The atoms were held in that search, so it can miss a state that is lower only once they have moved. For the states that count it found none more than 0.03 eV lower.", "With r²SCAN+rVV10, VASP also relaxed the states that are stable or nearly so in a larger supercell, of 128 atoms whose images lie 17.2 Å apart, and corrected them likewise. That changed their energies by 0.00 eV at +2, +0.03 eV at +1 and +0.04 eV at 0. In that cell they and the perfect crystal were last relaxed with four k-points in place of one, which by itself changed their energies by up to 0.03 eV, except that a state with a trapped or a widely spread carrier kept one, and takes that change from a state without it. HSE06 wasn't run in that cell, and its energies at those charges are given the same changes. Any other charge takes the change of the nearest one that was repeated without a trapped carrier. Where its own electron is spread and not trapped, that state takes the change of the one without it.", "As the Fermi level rises through the gap, the defect's charge goes from +2 to +1, then 0. (+2/+1) lies 0.03 eV above the valence-band top and 0.40 eV below the conduction-band bottom. (+1/0) lies 0.35 eV above the valence-band top and 0.08 eV below the conduction-band bottom. No negative state was found to be stable in the gap.", "Counting from the valence-band top, the study from r²SCAN+rVV10's energies, in the same gap, has (+2/+1) at 0.15 eV; (+1/0) at 0.40 eV.", "At a charge of +2, it has 4 As at 2.48 to 2.51 Å, where In had 4 As at 2.63 Å. At a charge of +1, with one unpaired electron and 82% of the atoms' spin on one Nb, it has 4 As at 2.54 Å, where In had 4 As at 2.63 Å. At a charge of 0, with two unpaired electrons and 78% of the atoms' spin on one Nb, it has 4 As at 2.57 Å, where In had 4 As at 2.63 Å.", "The defect's own relaxation in HSE06 gained 0.00 eV at +2, 0.00 eV at +1, 0.00 eV at 0, 0.01 eV at −1, 0.01 eV at −2, 0.01 eV at −3 and 0.01 eV at −4.", "Where Nb has a partly filled d or f shell, its levels are less sure, since its starting structures and spins come from semilocal functionals, and a hybrid too can misplace such a shell. That near the valence-band top, and at so high a charge, (+2/+1) may not lie in the gap at all, given the error of the correction for the cell's size."], "on DD-RSH-CAM": ["Our DFT code then relaxed the perfect cell and eight of the defect's structures in DD-RSH-CAM, on the same lattice but without dispersion forces. The perfect cell's atoms hardly moved. The valence-band top is the perfect cell's highest level, moved by DD-RSH-CAM's step from its k-point to the true top, and the gap of 0.5 eV is DD-RSH-CAM's by our DFT code. DD-RSH-CAM's share of exact exchange falls from 100% at short range to 8% at long range, which is the inverse of the crystal's electronic permittivity, and is half way between at 0.4 Å.", "At each structure's end our DFT code searched for a lower electronic state, with the net spin free. The atoms were held in that search, so it can miss a state that is lower only once they have moved. For the states that count it found none more than 0.03 eV lower.", "With r²SCAN+rVV10, VASP also relaxed the states that are stable or nearly so in a larger supercell, of 128 atoms whose images lie 17.2 Å apart, and corrected them likewise. That changed their energies by 0.00 eV at +2, +0.03 eV at +1 and +0.04 eV at 0. In that cell they and the perfect crystal were last relaxed with four k-points in place of one, which by itself changed their energies by up to 0.03 eV, except that a state with a trapped or a widely spread carrier kept one, and takes that change from a state without it. DD-RSH-CAM wasn't run in that cell, and its energies at those charges are given the same changes. Any other charge takes the change of the nearest one that was repeated without a trapped carrier. Where its own electron is spread and not trapped, that state takes the change of the one without it.", "As the Fermi level rises through the gap, the defect's charge goes from +2 to +1, then 0. (+2/+1) lies 0.04 eV above the valence-band top and 0.50 eV below the conduction-band bottom. (+1/0) lies 0.33 eV above the valence-band top and 0.21 eV below the conduction-band bottom. No negative state was found to be stable in the gap.", "Counting from the valence-band top, the study from r²SCAN+rVV10's energies, in HSE06's gap of 0.4 eV, has (+2/+1) at 0.15 eV; (+1/0) at 0.40 eV. That puts (+2/+1) 0.27 eV and (+1/0) 0.02 eV below HSE06's conduction-band bottom.", "At a charge of +2, it has 4 As at 2.47 to 2.50 Å, where In had 4 As at 2.63 Å. At a charge of +1, with one unpaired electron and 84% of the atoms' spin on one Nb, it has 4 As at 2.53 Å, where In had 4 As at 2.63 Å. At a charge of 0, with two unpaired electrons and 79% of the atoms' spin on one Nb, it has 4 As at 2.57 Å, where In had 4 As at 2.63 Å.", "The defect's own relaxation in DD-RSH-CAM gained 0.01 eV at +2, 0.00 eV at +1, 0.00 eV at 0, 0.01 eV at −1, 0.01 eV at −2, 0.00 eV at −3 and 0.01 eV at −4.", "At a charge of 0 the defect can capture a hole from the valence-band top, which frees 0.33 eV. The atoms then move, by 1.5 amu^½ Å in mass-weighted distance, and give 0.12 eV to phonons, so the emission peaks at 0.20 eV. Of that relaxation, 0.04 eV is the correction for the cell's size, mostly for the ions' polarisation beyond it. The motion and its forces are only those within the cell. By the forces that set off that motion, the phonons' mean energy is 24 meV, and so the Huang–Rhys factor is 5.1. That makes the band 0.13 eV wide at half its height in the cold, and 0.19 eV at 300 K. The two states' parabolas cross 0.08 eV up, which is the classical barrier to capture without light. Any error in DD-RSH-CAM's gap passes into these energies. Stiff modes rule the phonons' mean energy, so the Huang–Rhys factor is a lower bound. This isn't the light of a transition within Nb's own d or f shells, which wasn't calculated. This hybrid's light, as it's calculated here, wasn't checked against measurement.", "Where Nb has a partly filled d or f shell, its levels are less sure, since its starting structures and spins come from semilocal functionals, and a hybrid too can misplace such a shell. That near the valence-band top, and at so high a charge, (+2/+1) may not lie in the gap at all, given the error of the correction for the cell's size."]}, "run_times": ["HSE06 single point, with a search for lower states, in our DFT code (54 atoms): 255 s on 8 vCPUs (AMD EPYC).", "HSE06 relaxation, with a search for lower states, in our DFT code (54 atoms): 146 s on 8 vCPUs (AMD EPYC).", "HSE06 band edges of the host in our DFT code (2 atoms): 5 s on 16 vCPUs (AMD EPYC).", "HSE06 relaxation, with a search for lower states, in our DFT code, 8 runs (54 atoms): 13 to 24 s each on one H200.", "DD-RSH-CAM single point, with a search for lower states, in our DFT code (54 atoms): 230 s on 8 vCPUs (AMD EPYC).", "DD-RSH-CAM relaxation, with a search for lower states, in our DFT code (54 atoms): 110 s on 8 vCPUs (AMD EPYC).", "DD-RSH-CAM band edges of the host in our DFT code (2 atoms): 8 s on 16 vCPUs (AMD EPYC).", "DD-RSH-CAM relaxation, with a search for lower states, in our DFT code, 8 runs (54 atoms): 22 to 54 s each on one H200.", "DD-RSH-CAM single point, with a search for lower states, in our DFT code (54 atoms): 33 s on one H200.", "HSE06 single point of a reference in our DFT code, 2 runs (1 atoms): 15 to 20 s each on 8 vCPUs (AMD EPYC).", "r²SCAN+rVV10 single point, with a search for lower states, in our DFT code, 4 runs (54 atoms): 44 to 135 s each on 8 vCPUs (AMD EPYC).", "r²SCAN+rVV10 single point of a reference in our DFT code, 2 runs (1 atoms): 3 to 4 s each on 8 vCPUs (AMD EPYC)."]}